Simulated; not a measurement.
{"formula": "K3Sm(PO4)2", "space_group": "P2_1/m", "property": "orbital make-up of the electronic states", "method": {"name": "r²SCAN, with Löwdin's projections of the states", "program": "our DFT code", "known_error": "In our tests on 61 crystals, our DFT code and VASP agreed within 0.05 eV on a centre and 1 point on a share nine times in ten, but another choice of orbitals often changes a share by 10 to 60% of itself, and typically moves a centre by 0.1 eV, or by 0.3 for an early metal's d and 0.7 for a metal's p."}, "notes": ["Our DFT code projects the states on free atoms' orbitals, made orthogonal by Löwdin's method, and our own script averages over energy, so counts and shares are approximate.", "A shell's centre is the mean energy of the middle 80% of its filled states, over all its element's atoms, and its marks are the means around their 10% and 90% points. Its count includes its share of the bonds, so a formally empty shell has one too.", "What a shell has below the lowest energy that is counted, as in the 2s bands of N, O and F, is left out, so its count can be short.", "Energies are from the valence-band top, and states are counted down to −12 eV, or −17 for K 3p. A shell may have gaps between its marks, so its centre is a mean and needn't be a level. Weight in a distant band can pull a mark far out, and the centre too.", "The shares of the highest filled and the lowest empty state are means over any states that are degenerate with them. Those within 0.3 eV can differ, since a flatter band nearby can outweigh that state.", "The rest of the states lies in shells that aren't named, such as most elements' outer s, or in no orbital, as between the atoms. At the lowest empty state it is so large that the named shells are a poor description. Most metals' empty p shells aren't projected on, so their neighbours' counts and shares take in part of that weight.", "The d shell of Sm is wide enough to take in part of the neighbours' states, so its weight in the filled states can be too high.", "The remaining notes are on the crystal's structure and ground state.", "Sm is calculated as trivalent, with its 4f electrons held in the core, so their moment and levels are left out. Its PAW file is pslibrary's, regenerated with an added f projector that was set by agreement with VASP.", "Sm's empty 4f level may really lie below the conduction band, and narrow the gap.", "The gap in r²SCAN is usually too narrow, unless a real 4f level lies inside it."], "structure": {"cell": {"a": 7.409, "b": 5.638, "c": 9.476, "beta": 90.78}, "sites": [["K", "2e", 0.0069, 0.25, 0.1901], ["K", "2e", 0.2993, 0.25, 0.9176], ["K", "2e", 0.8639, 0.25, 0.5923], ["Sm", "2e", 0.5065, 0.25, 0.2914], ["P", "2e", 0.308, 0.25, 0.5738], ["P", "2e", 0.7333, 0.25, 0.9128], ["O", "2e", 0.2175, 0.25, 0.4254], ["O", "2e", 0.5132, 0.25, 0.5496], ["O", "2e", 0.6762, 0.25, 0.0692], ["O", "2e", 0.9381, 0.25, 0.8991], ["O", "4f", 0.2524, 0.0264, 0.6568], ["O", "4f", 0.3461, 0.5269, 0.1611]], "relaxed_in": "r²SCAN", "starting_structure": "a calculated one from the Materials Project"}, "values": {"filled_shells": {"K 3p": {"electrons_per_atom": 6.0, "centre_eV": -11.46, "lower_mark_eV": -11.8, "upper_mark_eV": -11.2}, "Sm 5d": {"electrons_per_atom": 1.2, "centre_eV": -3.38, "lower_mark_eV": -6.3, "upper_mark_eV": -0.9}, "P 3p": {"electrons_per_atom": 1.1, "centre_eV": -4.76, "lower_mark_eV": -5.2, "upper_mark_eV": -3.1}, "O 2p": {"electrons_per_atom": 5.1, "centre_eV": -2.41, "lower_mark_eV": -5.5, "upper_mark_eV": -0.4}}, "shares_within_0.3_eV_of_the_valence_band_top_percent": {"O 2p": 98, "the rest": 1}, "shares_within_0.3_eV_of_the_conduction_band_bottom_percent": {"Sm 5d": 69, "O 2p": 4, "P 3p": 4, "the rest": 23}, "shares_of_the_highest_filled_state_percent": {"O 2p": 99, "the rest": 1}, "shares_of_the_lowest_empty_state_percent": {"Sm 5d": 49, "P 3p": 3, "O 2p": 2, "the rest": 45}}, "ground_state": {"method": "r²SCAN", "program": "our DFT code", "energy_above_hull_meV_per_atom": 0, "magnetic_order_without_4f_moments": "none"}, "notes_on_the_results": {"notes": ["The highest energy at which K 3p holds most of the states is −11.15 eV, and the next band begins 3.60 eV above that."]}, "run_times": {"this_property": ["Our DFT code, r²SCAN single point with density of states (28 atoms, 60 k-points, 480-point k-mesh for the density of states): 75 s on 16 vCPUs (AMD EPYC)."]}}